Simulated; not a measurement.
{"formula": "Mn2Al3", "space_group": "P-1", "property": "Bader charges", "method": {"name": "r²SCAN, with Bader's analysis of the density", "program": "our DFT code", "known_error": "In our tests on over 100 crystals, our DFT code's and VASP's mean charges of an element differed by 0.01 e in the median, and by about 0.3 e at most, in perchlorates, where our DFT code's match a calculation with all the electrons."}, "notes": ["Sites are numbered by element in the order of the structure's list, and are given only where an element's atoms differ by 0.05 e or more.", "A Bader charge is not an oxidation state: in a salt it's usually smaller, and in an alloy it also counts how the atoms share the space.", "Our own script averages the atoms' charges, and gives any maximum of the density on a bond between two like atoms of a non-metal or metalloid to those atoms.", "Electrons between the atoms, as in an electride, count as an atom's unless the density has a maximum there.", "The remaining notes are on the crystal's structure and ground state.", "r²SCAN can give a metal moments that are too large, or that the real one lacks, and can choose the wrong order.", "r²SCAN's large moments on Mn made several metals' volumes over 5% too large in our tests."], "caution": "The crystal's structure or ground state is in some doubt; see the notes after the results.", "values": {"mean_charges_e": {"Mn": -0.6, "Al": 0.4}, "charges_of_unlike_sites_e": {"Mn1": -0.48, "Mn2": -0.73, "Al1": 0.48, "Al2": 0.3, "Al3": 0.43}, "mean_basin_volumes_Å3": {"Mn": 16.2, "Al": 12.7}}, "structure": {"cell": {"a": 4.748, "b": 4.77, "c": 7.096, "alpha": 82.78, "beta": 71.03, "gamma": 68.47}, "sites": [["Mn", "2i", 0.0457, 0.2525, 0.4056], ["Mn", "2i", 0.3379, 0.7562, 0.8094], ["Al", "2i", 0.1445, 0.7518, 0.208], ["Al", "2i", 0.2472, 0.2523, 0.0071], ["Al", "2i", 0.4561, 0.2493, 0.5936]], "relaxed_in": "r²SCAN", "starting_structure": "a calculated one from the Alexandria database"}, "ground_state": {"method": "r²SCAN", "program": "our DFT code", "energy_above_hull_meV_per_atom": 31, "magnetic_order": "antiferromagnetic"}, "notes_on_the_results": {"notes": ["The remaining notes are on the crystal's structure and ground state.", "The crystal's relaxation began in space group Fdd2 with 10 atoms in the primitive cell, and didn't keep that symmetry.", "Against the structure on which the magnetic orders were first compared, the lowest one's relaxation strains the crystal by up to 7.5% and shifts atoms by up to 0.34 Å."]}, "run_times": {"this_property": ["Our DFT code, r²SCAN single point with Bader charges (20 atoms, 315 k-points, spin-polarised): 73 s on 16 vCPUs (AMD EPYC)."]}}